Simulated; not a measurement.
{"formula": "Sr2Pt5Ga4", "space_group": "Fmmm", "property": "Bader charges", "method": {"name": "r²SCAN, with Bader's analysis of the density", "program": "our DFT code", "known_error": "In our tests on over 100 crystals, our DFT code's and VASP's mean charges of an element differed by 0.01 e in the median, and by about 0.3 e at most, in perchlorates, where our DFT code's match a calculation with all the electrons."}, "notes": ["Sites are numbered by element in the order of the structure's list, and are given only where an element's atoms differ by 0.05 e or more.", "A Bader charge is not an oxidation state: in a salt it's usually smaller, and in an alloy it also counts how the atoms share the space.", "Our own script averages the atoms' charges, and gives any maximum of the density on a bond between two like atoms of a non-metal or metalloid to those atoms.", "Electrons between the atoms, as in an electride, count as an atom's unless the density has a maximum there.", "The values leave out spin–orbit coupling."], "structure": {"cell": {"a": 5.696, "b": 9.891, "c": 15.317}, "sites": [["Sr", "8i", 0, 0, 0.3714], ["Pt", "4a", 0, 0, 0], ["Pt", "8e", 0.25, 0.25, 0], ["Pt", "8f", 0.25, 0.25, 0.25], ["Ga", "16m", 0, 0.1623, 0.1281]], "relaxed_in": "r²SCAN", "starting_structure": "a calculated one from the Alexandria database"}, "values": {"mean_charges_e": {"Sr": 1.45, "Pt": -0.98, "Ga": 0.5}, "charges_of_unlike_sites_e": {"Pt1": -0.96, "Pt2": -0.88, "Pt3": -1.1}, "mean_basin_volumes_Å3": {"Sr": 18.4, "Pt": 24.0, "Ga": 14.8}}, "ground_state": {"method": "r²SCAN", "program": "our DFT code", "energy_above_hull_meV_per_atom": 23, "magnetic_order": "none"}, "run_times": {"this_property": ["Our DFT code, r²SCAN single point with Bader charges (11 atoms, 480 k-points): 15 s on 16 vCPUs (Intel Xeon)."]}}